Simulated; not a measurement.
{"formula": "CeOBr2", "space_group": "P6_3/mmc", "property": "electric field gradients and quadrupole couplings", "method": {"name": "r²SCAN+rVV10", "program": "dft", "known_error": "In our tests on 74 crystals, 83 quadrupole couplings of various elements lay typically 10% from the measured ones, and within 25% four times in five, though small ones can be far off."}, "notes": ["The gradients are for atoms at rest. Vzz is the tensor's principal value of largest size. A coupling is the size of eQVzz/h, for the isotope's tabulated quadrupole moment Q (Stone, IAEA, INDC(NDS)-0833, 2021).", "Spin–orbit coupling is left out, which can move the gradients at and beside Ce. In our tests it moved some heavy elements' by next to nothing, and Bi's in Bi₂Se₃ by over half."], "caution": "The crystal's structure or ground state is in some doubt; see the notes after the results.", "values": {"sites": {"Ce": {"Vzz_1e21_V_per_m2": 25.3, "asymmetry": 0.0}, "O": {"Vzz_1e21_V_per_m2": -2.18, "asymmetry": 0.0, "isotope": "17O", "quadrupole_coupling_size_MHz": 1.35, "highest_NQR_line_MHz": 0.405}, "Br": {"Vzz_1e21_V_per_m2": 8.44, "asymmetry": 0.0, "Vzz_axis": "along c", "isotope": "79Br", "quadrupole_coupling_size_MHz": 63.0, "highest_NQR_line_MHz": 31.5}}}, "structure": {"cell": {"a": 3.865, "c": 14.518}, "sites": [["Ce", "2b", 0, 0, 0.25], ["O", "2c", "1/3", "2/3", 0.25], ["Br", "4f", "1/3", "2/3", 0.6056]], "relaxed_in": "r²SCAN+rVV10", "starting_structure": "a calculated one, made by putting other elements into a structure from the Materials Project or the Crystallography Open Database and relaxing it with the learned potential PET-OMat"}, "ground_state": {"method": "r²SCAN+rVV10", "program": "dft", "energy_above_hull_meV_per_atom": 5, "magnetic_order": "none"}, "notes_on_the_results": {"notes": ["By Löwdin's projections, Br's p orbital along the axis of Vzz holds 1.71 electrons, and the two across it 1.77 each on average. These counts move charge from anions to cations, so they compare only between sites with like neighbours, and to about 0.03 electron. In our tests an imbalance of under 0.2 electron followed the gradient poorly.", "The remaining notes are on the crystal's structure and ground state.", "The crystal lies 5 meV per atom above another structure of this formula, one built by analogy with a form of CeBr₂Cl, in space group P2_1/m.", "At its size, the gap in r²SCAN+rVV10 is typically 20 to 40% too narrow, by our tests, and can be under half the real one."]}, "run_times": {"this_property": ["r²SCAN+rVV10 single point with electric field gradients (8 atoms, 300 k-points): 24 s on 4 vCPUs (Intel Xeon).", "r²SCAN+rVV10 single point (8 atoms, 300 k-points): 32 s on 4 vCPUs (Intel Xeon).", "Together these used 3.7 vCPU-minutes."]}}